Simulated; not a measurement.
{"formula": "LaFe2Ga2C", "space_group": "P4/mmm", "property": "magnetic ordering temperature, exchange couplings and magnons", "method": {"name": "r²SCAN linear response, with a classical Monte Carlo", "program": "The DFT code and UppASD 6.0.2"}, "notes": ["The spins are turned slightly, with all the electrons free to relax, and the energy is mapped on E = −Σ J e·e over pairs of unit vectors, so a positive J favours parallel spins.", "The response is on a k-mesh of 432 points, with 132 empty bands and a smearing of 0.1 eV.", "The Curie–Weiss temperature is much rougher than an ordering temperature, and can have the wrong sign where couplings compete.", "A coupling's neighbours are the number of such pairs that an atom of its first site has, on average.", "The remaining notes are on the crystal's structure and ground state.", "r²SCAN puts the magnetic metals Cr, Fe and Co too low in energy beside many of their compounds, so one that has been made can seem unstable, most of all where that element is among its competing phases.", "r²SCAN can give a metal moments that are too large, or that the real one lacks, and can choose the wrong order."], "caution": "Some of these results are doubtful; see the notes after them.", "structure": {"cell": {"a": 4.028, "c": 5.648}, "sites": [["La", "1a", 0, 0, 0], ["Fe", "2e", 0, 0.5, 0.5], ["Ga", "2h", 0.5, 0.5, 0.2384], ["C", "1b", 0, 0, 0.5]], "relaxed_in": "r²SCAN", "starting_structure": "a calculated one from the Alexandria database"}, "values": {"neel_temperature_K": 542, "mean_field_temperature_K": 845, "curie_weiss_temperature_K": 612, "model_keeps_the_order": true, "magnon_bandwidth_meV": 446, "fastest_magnon_speed_km_per_s": 27, "mean_spins_with_what_they_induce_μB": {"Fe": 2.04}, "chief_couplings": [{"pair": "Fe–Fe", "distance_Å": 2.85, "neighbours": 4, "spins": "parallel", "J_meV": 58.4}, {"pair": "Fe–Fe", "distance_Å": 4.03, "neighbours": 4, "spins": "parallel", "J_meV": -14.2}, {"pair": "Fe–Fe", "distance_Å": 5.65, "neighbours": 2, "spins": "opposed", "J_meV": 8.2}, {"pair": "Fe–Fe", "distance_Å": 5.7, "neighbours": 4, "spins": "parallel", "J_meV": 9.4}, {"pair": "Fe–Fe", "distance_Å": 6.37, "neighbours": 8, "spins": "parallel", "J_meV": -3.6}, {"pair": "Fe–Fe", "distance_Å": 6.94, "neighbours": 4, "spins": "opposed", "J_meV": -4.3}, {"pair": "Fe–Fe", "distance_Å": 6.94, "neighbours": 4, "spins": "opposed", "J_meV": 3.0}, {"pair": "Fe–Fe", "distance_Å": 8.06, "neighbours": 2, "spins": "parallel", "J_meV": 4.9}, {"pair": "Fe–Fe", "distance_Å": 8.06, "neighbours": 2, "spins": "parallel", "J_meV": -1.3}]}, "ground_state": {"method": "r²SCAN", "program": "dft", "energy_above_hull_meV_per_atom": 174, "magnetic_order": "antiferromagnetic"}, "notes_on_the_results": {"notes": ["In this calculation it is a metal. The moment on C (0.13 μB) counts as induced, and not as a spin.", "All of one atom's couplings add up to: Fe +218 meV. In such a sum each counts as positive where it favours this order. The model fades them out between 7 and 14 Å, and each sum is of the faded ones, though the chief couplings are given whole. In the model, parallel spins lie 30 meV per spin above this order, with the structure held.", "In the model this order is stable against every small turn, so no spiral, canting or other order lies lower.", "Couplings that oppose this order cancel 40% of those that favour it. The Monte Carlo's figure is sensitive to errors in that share.", "The magnons are from linear spin-wave theory without anisotropy. The higher magnons would be broadened by the electrons' spin flips."]}, "run_times": {"this_property": ["r²SCAN single point (12 atoms, 100 k-points, spin-polarised, light settings): 8 s on 4 vCPUs (AMD EPYC).", "r²SCAN single point with exchange couplings (12 atoms, 432 k-points, spin-polarised): 14 min on 16 vCPUs (AMD EPYC).", "UppASD, classical Heisenberg Monte Carlo temperature scan with the model's ground state and spin waves (4 spins and 512 couplings per cell, supercells of some thousands of spins): 30 s on 16 vCPUs (AMD EPYC).", "Together these used 4.0 vCPU-hours."]}}